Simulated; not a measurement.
{"formula": "CrNi5Pt6", "space_group": "Immm", "property": "magnetic ground state among collinear orders", "method": {"name": "r²SCAN", "program": "dft", "known_error": "On metals of V to Ni other than oxides and halides in our tests, it told rightly whether a magnet has a net moment or is an antiferromagnet in 82 of 96, made strong magnets' net moments 14% too large on average, and gave moments to 13 of 22 that have no magnetic order. Its competing phases and elements may have used any of our builds. Put on one zero, their energies agreed within 0.13 meV per atom in nine of ten, but about one magnetic run in fifty ended in another state."}, "notes": ["The moments are spins alone, and a site's is that within a sphere whose radius is about 0.4 of its atom's shortest bond.", "A label such as Ni1 counts that element's sites, in the structure's order.", "The values with spin–orbit coupling rest on a further run, with no atom moved and the spins started along c. All the others leave it out.", "Moments that are too large can reverse the polarisation's sign, as they do in iron.", "r²SCAN puts the magnetic metals Cr, Fe and Co too low in energy beside many of their compounds, so one that has been made can seem unstable, most of all where that element is among its competing phases.", "In our tests r²SCAN made most magnetic metals' net moments too large, a few by over half. A weak moment can be several times too large, and even a large one may not be real."], "caution": "Some of these results are doubtful; see the notes after them.", "structure": {"cell": {"a": 3.837, "b": 7.21, "c": 11.536}, "sites": [["Cr", "2a", 0, 0, 0], ["Ni", "2d", 0.5, 0, 0.5], ["Ni", "4i", 0, 0, 0.331], ["Ni", "4j", 0.5, 0, 0.1653], ["Pt", "4h", 0, 0.2449, 0.5], ["Pt", "8l", 0, 0.2526, 0.1673]], "relaxed_in": "r²SCAN", "starting_structure": "a calculated one from the Alexandria database"}, "values": {"magnetic_order": "ferrimagnetic", "kind_of_order_is_decided_in_this_method": true, "net_moment_μB_per_formula_unit": 2.94, "magnetisation_T": 0.21, "site_moments_μB": {"Cr": -2.94, "Ni1": 0.98, "Ni2": 0.93, "Ni3": 0.9, "Pt1": 0.28, "Pt2": 0.3}, "spin_polarisation_at_fermi_level_percent": -68, "with_spin_orbit": {"sizes_of_spin_moments_μB": {"Cr": 2.91, "Ni": 0.89, "Pt": 0.28}, "net_spin_moment_μB_per_formula_unit": 2.74}, "without_it_on_the_same_k_points": {"sizes_of_spin_moments_μB": {"Cr": 2.93, "Ni": 0.93, "Pt": 0.29}, "net_spin_moment_μB_per_formula_unit": 2.95}, "list_of_orders": [{"order": "parallel spins on Cr with Ni1, Ni2 and Ni3 opposed", "energy_meV_per_magnetic_atom": -30}, {"order": "spins opposed in all of the Cr–Cr pairs at 3.82 Å, half at 7.06 Å and none at 7.27 Å", "energy_meV_per_magnetic_atom": -3.6}, {"order": "spins opposed in none of the Cr–Cr pairs at 3.82 Å, all at 7.06 Å and none at 7.27 Å", "energy_meV_per_magnetic_atom": -0.7}, {"order": "spins opposed in all of the Cr–Cr pairs at 3.82 Å, half at 7.06 Å and all at 7.27 Å", "energy_meV_per_magnetic_atom": -0.6}, {"order": "parallel spins", "energy_meV_per_magnetic_atom": 0}]}, "ground_state": {"method": "r²SCAN", "program": "dft", "energy_above_hull_meV_per_atom": 10}, "notes_on_the_results": {"notes": ["By their coarse meshes of k-points, the list's energies can be several meV off.", "The polarisation is averaged over about 0.1 eV, and is negative since it favours the minority spin.", "Spins are opposed in all of the Cr–Ni3 pairs at 2.70 Å and in none of the Ni2–Ni3 pairs at 2.71 Å.", "This is the lowest state found from seven collinear starts. The list's distances and energies, per Cr or Ni atom, are from rougher runs with fewer k-points, on the structure relaxed from parallel spins. With the two compared states relaxed and with the full k-points, the best other state whose large spins aren't parallel lies 29 meV per Cr or Ni atom higher. The list leaves out further states, from +12.6 up."]}}